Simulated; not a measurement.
{"property": "core-level binding energies and their shifts (XPS)", "surface": "bare Cu(111)", "species": "O2 (oxygen), adsorbed whole. 2 of its O are each bonded to 2 Cu of the surface.", "structure_from": "r²SCAN+rVV10 in our DFT code relaxed it, after a search with a learned potential. It's the lowest structure found in which the adsorbate stays whole, and its reactions, which may lead lower, weren't searched for. In that functional it lies at -1.06 eV from the clean slab and the free adsorbate.", "series": ["Core levels after adsorption of light diatomic gases on bare Cu(111), changing the molecule", "Core levels after adsorption of oxidants on bare Cu(111), changing the oxidant", "Core levels after adsorption of O2 on the close-packed faces of bare metals, changing the metal", "Core levels after adsorption of O2 on bare Cu, changing the face", "Core levels after adsorption of O2 on the metals, nitrides and oxides that meet in selective deposition, changing the surface"], "slab": "The slab was cut from the bulk crystal, with 4 atomic layers. The lowest 2 are held at the bulk's places. Here its cell has 64 Cu and 2 O in all, on 0.88 nm², which makes 1.14 of the added species per nm².", "definition": "A binding energy is the energy that takes one electron out of that atom's core shell, with the other electrons relaxed and the nuclei held, as in the main line of an X-ray photoelectron spectrum (XPS). It counts from the Fermi level. For a shift from a gas, the clean face's work function is added. A shift is this line less the other, so that a positive one is a higher binding energy. Its initial-state part is the change in the depth of the shell's Kohn–Sham level without a hole, and its final-state part is the rest, which is negative where the hole is better screened. Satellites, multiplets and vibrations are left out.", "method": "Plane-wave PAW DFT in VASP 6.6.1, in r²SCAN, RPBE and PBEsol, all on that one structure, with a cutoff of 450 eV, real-space projectors, Gaussian smearing of 0.15 eV, a shifted 4×4 mesh, and the Coulomb kernel cut off across the vacuum. The PAW files are Cu and O. Each energy is the difference of two self-consistent total energies, with and without the hole (ΔSCF). The hole is spherical and has no spin, and the rest of the core is frozen. The runs have no spin. The electron goes to the Fermi level. Our own classical correction, for a charge and its mirror image with the calculated dipole, takes out the repulsion of the hole's periodic images. Charges are Bader's, from critic2, and count the hole's own. They're only a rough guide to a shift, since a hole makes its atom's basin swell, and the border between two atoms of one element moves easily. So a species' gain of Bader electrons overstates what the hole draws from the slab, most of all where its atom is bonded to the surface. A bond here is a distance within about 0.4 Å of the sum of two covalent radii.", "scale": "The calculation gives only differences, so each functional is made to match one measured line of each element, which no shift depends on: O 1s at 539.9 eV in H2O gas (as given by Ozaki et al., 2016); Cu 2p3/2 at 932.7 eV from the Fermi level in copper (as given by the X-Ray Data Booklet).", "known_errors": "Our lab check was on faces of metals, clean and with atoms or small molecules. r²SCAN missed 19 measured shifts of the substrate's own top atoms by 0.07 eV on average, or 20% of their mean size (RPBE by 0.06 eV and PBEsol by 0.06 eV), and by 0.1 at most, and had the right sign in 15 of the 15 of 0.2 eV or more. It missed 34 binding energies by 0.20 eV on average, or 0.05% (RPBE by 0.26 eV and PBEsol by 0.27 eV), and by 0.7 at most. In a change of those from one species or surface to another it missed by 0.29 eV, or 23% of the changes' mean size. That met our own marks. On the molecules by which we chose the PAW files, r²SCAN's shifts differed on average from those of all-electron PySCF, whose whole core relaxes, by 0.03 eV for O (2%; 8 molecules; 0.05 eV in the final-state part alone) and 0.09 eV for Cu (16%; 3 molecules; 0.10 eV in the final-state part alone). In tests on Al, Cu or Ru, a line moved by 0.02 eV on average and 0.07 at most with the holes twice as far apart, at the same coverage (6 holes, in PBEsol); by 0.01 eV on average and 0.02 at most with a finer k-mesh (6 holes, in PBEsol); by 0.04 eV on average and 0.14 at most with a cutoff of 600 eV and exact projectors (6 holes, in r²SCAN). At the top of a tall species the holes' distance moved one by 0.11 eV. No thicker slab of a metal was tested. No shift of a surface species from a free molecule was checked against measurements, and such a one also has the error of the face's vacuum level. The lines are for this coverage, and include the field of the species in the other cells. In three PBEsol tests outside metals, a quarter of the coverage moved a line by 0.14 to 0.37 eV, or 14 to 27% of the species' change to the vacuum level. A line also depends on its structure: bonds 0.02 Å shorter moved one molecule's Hf 4f by 0.22 eV.", "substrate": {"about": "Its own lines are of a hole in a supercell of 64 atoms of the bulk crystal, at the slab's calculated lattice. The scales' crystals have lattices of their own, so even a pure metal's line can differ a little from the one that sets its scale.", "binding_energy_eV": {"Cu 2p3/2": {"r²SCAN": 932.8, "RPBE": 932.81, "PBEsol": 932.81}}, "clean_face's_work_function_eV": {"r²SCAN": 4.85, "RPBE": 4.61, "PBEsol": 4.92}, "work_function_with_the_species_in_r²SCAN_eV": 5.27}, "lines": [{"line": "O 1s", "atom": "O1", "which_is": "O in O2, bonded to O, and to 2 Cu of the surface", "atoms_like_it_with_itself": 2, "bond_lengths_ang": {"O": [1.5], "surface Cu": [1.91, 2.08]}, "height_over_the_clean_face's_outermost_heavy_atom_ang": 1.5, "binding_energy_eV": {"r²SCAN": 530.21, "RPBE": 530.28, "PBEsol": 530.47}, "shifts": [{"from": "free H2O's O bonded to 2 H", "eV": {"r²SCAN": -4.84, "RPBE": -5.01, "PBEsol": -4.51}, "initial-state_part_in_r²SCAN_eV": 1.42, "final-state_part_in_r²SCAN_eV": -6.26}], "in_r²SCAN": {"bader_charge_without_and_with_the_hole_e": [-0.55, -0.42], "species'_gain_of_bader_electrons_with_the_hole": 0.78, "correction_for_the_hole's_images_already_included_eV": 0.0}}, {"line": "Cu 2p3/2", "atom": "Cu2", "which_is": "surface Cu bonded to 9 Cu, and to O of the species", "atoms_like_it_with_itself": 4, "bond_lengths_ang": {"Cu": "2.54 to 2.60", "species O": [2.07]}, "height_over_the_clean_face's_outermost_heavy_atom_ang": 0.1, "binding_energy_eV": {"r²SCAN": 932.34, "RPBE": 932.36, "PBEsol": 932.36}, "shifts": [{"from": "the substrate's own line", "eV": {"r²SCAN": -0.46, "RPBE": -0.45, "PBEsol": -0.45}, "initial-state_part_in_r²SCAN_eV": -0.46, "final-state_part_in_r²SCAN_eV": 0.0}], "in_r²SCAN": {"bader_charge_without_and_with_the_hole_e": [0.2, 0.69], "range_of_the_like_atoms'_initial-state_shifts_from_this_one_eV": [-0.01, 0.27], "correction_for_the_hole's_images_already_included_eV": 0.0}}], "agreement_of_the_functionals": {"shifts_whose_sign_they_agree_on": 2, "shifts_whose_sign_they_disagree_on": 0, "their_mean_span": "0.26 eV, or 10% of the shifts' mean size"}, "clean_face's_top_atoms'_binding_energies_in_r²SCAN_eV": ["Cu bonded to 9 Cu, 0.0 Å deep: 932.48", "Cu bonded to 12 Cu, 2.0 Å deep: 932.77"], "structure": {"about": "In Å, with z along the outward normal. The atoms with lines are numbered, and the rest of the species and the slab's nearest atoms follow.", "cell_ang": [[10.07, 0.0, 0.0], [-5.035, 8.721, 0.0], [0.0, 0.0, 18.0]], "atoms": ["O1 0.00 0.00 0.00", "Cu2 0.43 -2.71 -1.38", "O 0.88 -1.21 -0.02", "Cu -1.00 -0.58 -1.52", "Cu 1.91 -0.61 -1.52", "Cu 0.47 1.50 -1.36", "Cu -0.81 -4.92 -1.50", "Cu -0.81 -2.04 -3.51", "Cu 1.70 -4.93 -1.51", "Cu -2.12 -2.81 -1.52", "Cu 0.44 -4.19 -3.49", "Cu 1.71 -2.06 -3.53", "Cu 3.02 -2.83 -1.53", "Cu -2.13 1.62 -1.53", "Cu 0.46 0.11 -3.51"]}, "run_times": ["the ground state of a slab in VASP, in PBEsol and then RPBE and then r²SCAN (66 atoms): 1,481 s on 16 vCPUs (AMD EPYC).", "a core hole of a slab in VASP, in PBEsol and then RPBE and then r²SCAN, 2 runs (66 atoms): 1,501 to 1,851 s each on 16 vCPUs (AMD EPYC)."]}